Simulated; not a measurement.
{"formula": "KTlTe5", "space_group": "Cm", "property": "electric field gradients and quadrupole couplings", "method": {"name": "r²SCAN+rVV10", "program": "dft", "known_error": "In our tests on 74 crystals, 83 quadrupole couplings of various elements lay typically 10% from the measured ones, and within 25% four times in five, though small ones can be far off."}, "notes": ["The gradients are for atoms at rest. Vzz is the tensor's principal value of largest size. A coupling is the size of eQVzz/h, for the isotope's tabulated quadrupole moment Q (Stone, IAEA, INDC(NDS)-0833, 2021). A site's number counts its element's sites in the structure's order.", "Spin–orbit coupling is left out, which can move the gradients at and beside Tl and Te. In our tests it moved some heavy elements' by next to nothing, and Bi's in Bi₂Se₃ by over half.", "We haven't compared a gradient at Tl with measurement, so the known error doesn't cover it."], "caution": "Some of these results are doubtful; see the notes after them.", "values": {"sites": {"K": {"Vzz_1e21_V_per_m2": -0.74, "asymmetry": 0.5, "Vzz_axis": "along a", "isotope": "39K", "quadrupole_coupling_size_MHz": 1.08, "highest_NQR_line_MHz": 0.561}, "Tl": {"Vzz_1e21_V_per_m2": 7.54, "asymmetry": 0.94}, "Te1": {"Vzz_1e21_V_per_m2": -88.3, "asymmetry": 0.01}, "Te2": {"Vzz_1e21_V_per_m2": 58.8, "asymmetry": 0.7}, "Te3": {"Vzz_1e21_V_per_m2": -60.5, "asymmetry": 0.93}}}, "structure": {"cell": {"a": 11.158, "b": 8.833, "c": 5.655, "beta": 115.95}, "sites": [["K", "2a", 0, 0, 0], ["Tl", "2a", 0.3788, 0, 0.7079], ["Te", "2a", 0.6837, 0, 0.3367], ["Te", "4b", 0.0825, 0.2528, 0.5793], ["Te", "4b", 0.278, 0.2474, 0.1028]], "relaxed_in": "r²SCAN+rVV10", "starting_structure": "a guess, made by putting other elements into another crystal's structure, and relaxing or resizing it with learned potentials"}, "ground_state": {"method": "r²SCAN+rVV10", "program": "dft", "energy_above_hull_meV_per_atom": 6, "magnetic_order": "none"}, "notes_on_the_results": {"notes": ["Where the asymmetry is near 1, Vzz's sign and axis say little.", "The remaining notes are on the crystal's structure and ground state.", "The ground state's bands, in r²SCAN+rVV10, touch or overlap only slightly, and that functional can close a real gap."]}, "run_times": {"this_property": ["r²SCAN+rVV10 single point with electric field gradients (7 atoms, 175 k-points): 49 s on 4 vCPUs (Intel Xeon)."]}}